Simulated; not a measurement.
{"formula": "Gd2Rh2Cd", "space_group": "Immm", "property": "plasma frequency and Fermi velocity", "method": {"name": "r²SCAN", "program": "The DFT code and BoltzTraP2 26.3.1", "known_error": "In our tests on 28 metals, its plasma frequencies missed the measured ones by 13% in the median and were mostly too high, most of all in the magnets Fe and FeSn, at 1.7 and 2.6 times the measured."}, "notes": ["BoltzTraP2 interpolated the bands from 911 irreducible k-points. The sums over the Fermi surface are at 300 K, without spin–orbit coupling. The plasma frequency is Drude's, unscreened. All electrons are taken to have one mean free path λ, which isn't calculated. Correlations that make electrons heavier are left out.", "These are the figures of the magnetic order that is given, and can change much with that order.", "The remaining notes are on the crystal's structure and ground state.", "r²SCAN can choose the wrong magnetic order in a metal."], "structure": {"cell": {"a": 4.42, "b": 5.936, "c": 8.153}, "sites": [["Gd", "4i", 0, 0, 0.2937], ["Rh", "4g", 0, 0.2773, 0], ["Cd", "2b", 0, 0.5, 0.5]], "relaxed_in": "r²SCAN", "starting_structure": "a calculated one from the Alexandria database"}, "values": {"plasma_frequency_eV": 3.8, "rms_fermi_velocity_1e5_m_per_s": 4.58, "resistivity_times_mean_free_path_1e-16_ohm_m2": 17.0, "lowest_plasma_frequency_eV": 3.47, "highest_plasma_frequency_eV": 4.27, "resistivity_times_mean_free_path_along_best_axis_1e-16_ohm_m2": 13.3, "resistivity_times_mean_free_path_along_worst_axis_1e-16_ohm_m2": 20.2, "spin_polarisation_of_current_percent": -18}, "ground_state": {"method": "r²SCAN", "program": "dft", "energy_above_hull_meV_per_atom": 1, "magnetic_order": "ferromagnetic"}, "notes_on_the_results": {"notes": ["The plasma frequency is 4.27 eV along a, 3.61 along c and 3.47 along b, with a root mean square of 3.80.", "The resistivity times λ is 13.3 × 10⁻¹⁶ Ω m² along a, 19.2 along c and 20.2 along b, with a harmonic mean of 17.0.", "The mean plasma frequency is 2.43 eV for the majority spin and 2.92 eV for the minority spin, which add in squares. In these sums the two spins have 0.31 and 0.25 states per eV and atom, with root-mean-square velocities of 3.96 and 5.24 × 10⁵ m/s. With one relaxation time, the current's spin polarisation is 18%, in favour of the minority spin."]}, "run_times": {"this_property": ["r²SCAN single point with band energies, 6 runs (5 atoms, 1,008 k-points, spin-polarised): from 11 s (bands at 136 k-points) to 38 s (bands at 320 k-points) on 16 vCPUs, summing to 2.8 min.", "BoltzTraP2, band interpolation and Boltzmann transport, 3 runs (5 atoms, 9 bands): from 11 s (320 irreducible k-points) to 12 s (911 irreducible k-points) on 4 vCPUs (Intel Xeon), summing to 35 s.", "Together these used 47 vCPU-minutes."]}}